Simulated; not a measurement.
{"formula": "V4MnRu5", "space_group": "P4/mmm", "property": "optical response and colour of a metal", "method": {"name": "r²SCAN", "program": "dft", "known_error": "In our tests on 21 metals, its reflectance near 633 nm missed the measured one by 4 percentage points in the median, but by 19 to 28 in copper, TiN and AuAl₂, and in an earlier test by 38 in VN."}, "notes": ["The spectrum is that of independent particles, without local fields or spin–orbit coupling. The free electrons' damping isn't calculated, but taken as 0.1 eV. The transitions between bands are smeared by 0.1 eV, and their lifetimes, which would smooth peaks and dips, are left out.", "A reflectance is a flat surface's at normal incidence, and the colour is that of its mirror reflection in daylight. They and ε are means over polarisations. The film is free-standing and has that mean ε, and the sunlight is AM1.5G. The sphere is far smaller than the wavelength, and a value for a range is a mean over photon energy.", "These are the figures of the magnetic order that is given, and can change much with that order. The plasma energy and colour can be far off if the moments are false.", "The lowest plasmon is taken as the first energy at which ε₁ rises through zero with an ε₂ under 2, or under 5 if that zero is sharp. The strongest peak of energy loss can lie far higher. Over 8 eV ε₁ often grazes zero, so the plasmon can be many eV wide, and another zero could have counted. Its energy hasn't been tested against measurement.", "The remaining notes are on the crystal's structure and ground state.", "r²SCAN can give a metal moments that are too large, or that the real one lacks, and can choose the wrong order."], "structure": {"cell": {"a": 2.998, "c": 15.02}, "sites": [["V", "2g", 0, 0, 0.1968], ["V", "2g", 0, 0, 0.3994], ["Mn", "1a", 0, 0, 0], ["Ru", "1d", 0.5, 0.5, 0.5], ["Ru", "2h", 0.5, 0.5, 0.1079], ["Ru", "2h", 0.5, 0.5, 0.3028]], "relaxed_in": "r²SCAN", "starting_structure": "a calculated one from the Alexandria database"}, "values": {"unscreened_plasma_energy_of_free_electrons_eV": 3.87, "least_unscreened_plasma_energy_over_polarisations_eV": 2.63, "polarisation_of_plasmon_and_onset": "across c", "lowest_plasmon_eV": 10.78, "interband_onset_eV": null, "reflectance_percent": {"450 nm": 64, "550 nm": 63, "633 nm": 61, "650 nm": 61}, "permittivity_at_633_nm": {"ε1": 13, "ε2": 40}, "interband_ε2": {"0.5 eV": 72, "0.75 eV": 44, "1 eV": 41, "1.25 eV": 42, "1.5 eV": 40, "2 eV": 40, "3 eV": 32, "5 eV": 12}, "colour_CIELAB": {"L*": 83, "a*": -2, "b*": -1, "C*": 2}, "sunlight_absorbed_by_an_opaque_piece_percent": 37, "daylight_through_a_10_nm_film_percent": 9, "width_of_hyperbolic_range_eV": 0.0, "absorption_of_a_small_sphere_in_water_um2_per_um3": {"400 to 700 nm": 6.7, "700 to 1350 nm": 2.9}, "mean_interband_ε2_from_800_to_2500_nm": 45}, "ground_state": {"method": "r²SCAN", "program": "dft", "energy_above_hull_meV_per_atom": 13, "magnetic_order": "ferromagnetic"}, "notes_on_the_results": {"notes": ["The free electrons' plasma energy is 3.87 eV (4.4 across c and 2.6 along c). The plasmon is given for light polarised across c, where the crystal conducts best. That polarisation's ε₁ first rises through zero at 0.77 eV, but with an ε₂ of 43 that is too damped to count as a plasmon. The lowest zero that is sharp, or has little loss, is the plasmon at 10.78 eV.", "For light polarised across c, the ε₂ of the transitions between bands is already over 1 at 0.3 eV, the lowest energy that is looked at, so no onset is given. A clear window, in which it stays under 1 just above the plasmon, is looked for only where the plasmon lies under 5 eV.", "The absorption of a small sphere of it in water has no strong, clear peak between 0.5 and 5 eV, but rises to 35 μm² per μm³ by 5 eV. The sphere's plasmon needs ε₁ near −3.5 and a small ε₂."]}, "run_times": {"this_property": ["r²SCAN single point with independent-particle optics (10 atoms, 1,152 k-points, 172 bands, k·p interpolation between the k-points, spin-polarised): 3.0 min on 16 vCPUs (AMD EPYC)."]}}